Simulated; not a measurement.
{"formula": "VCr2B6", "space_group": "P6/mmm", "property": "plasma frequency and Fermi velocity", "method": {"name": "r²SCAN", "program": "The DFT code and BoltzTraP2 26.3.1", "known_error": "In our tests on 28 metals, its plasma frequencies missed the measured ones by 13% in the median and were mostly too high, most of all in the magnets Fe and FeSn, at 1.7 and 2.6 times the measured."}, "notes": ["BoltzTraP2 interpolated the bands from 231 irreducible k-points. The sums over the Fermi surface are at 300 K, without spin–orbit coupling. The plasma frequency is Drude's, unscreened. All electrons are taken to have one mean free path λ, which isn't calculated. Correlations that make electrons heavier are left out.", "These are the figures of the magnetic order that is given, and can change much with that order.", "The remaining notes are on the crystal's structure and ground state.", "r²SCAN can give a metal moments that are too large, or that the real one lacks, and can choose the wrong order."], "values": {"plasma_frequency_eV": 3.62, "rms_fermi_velocity_1e5_m_per_s": 3.91, "resistivity_times_mean_free_path_1e-16_ohm_m2": 15.7, "lowest_plasma_frequency_eV": 2.86, "highest_plasma_frequency_eV": 4.78, "resistivity_times_mean_free_path_along_best_axis_1e-16_ohm_m2": 8.62, "resistivity_times_mean_free_path_along_worst_axis_1e-16_ohm_m2": 26.5}, "structure": {"cell": {"a": 5.143, "c": 3.066}, "sites": [["V", "1a", 0, 0, 0], ["Cr", "2c", "1/3", "2/3", 0], ["B", "6k", 0.3339, 0, 0.5]], "relaxed_in": "r²SCAN", "starting_structure": "a calculated one from the Alexandria database"}, "ground_state": {"method": "r²SCAN", "program": "dft", "energy_above_hull_meV_per_atom": 0, "magnetic_order": "antiferromagnetic"}, "notes_on_the_results": {"notes": ["The plasma frequency is 2.86 eV in the ab plane and 4.78 along c, with a root mean square of 3.62. On their own k-mesh, these sums have 0.25 states per eV and atom at the Fermi level.", "The resistivity times λ is 26.5 × 10⁻¹⁶ Ω m² in the ab plane and 8.62 along c, with a harmonic mean of 15.7."]}, "run_times": {"this_property": ["r²SCAN single point with band energies, 3 runs (9 atoms, 1,600 k-points, spin-polarised): from 8 s (bands at 231 k-points) to 18 s (bands at 320 k-points) on 16 vCPUs, summing to 40 s.", "BoltzTraP2, band interpolation and Boltzmann transport, 2 runs (9 atoms, 10 bands): 10 s (96 irreducible k-points) and 12 s (231 irreducible k-points) on 4 vCPUs (AMD EPYC).", "Together these used 12 vCPU-minutes."]}}